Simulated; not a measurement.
{"formula": "Cs2Li2CoO4", "space_group": "P-1", "property": "band gap", "method": {"name": "HSE06, without phonons or spin–orbit coupling", "program": "dft", "known_error": "In our tests on 44 magnetic insulators of 3d metals, HSE06 missed the measured gap, mostly an edge of absorption, by 0.7 eV on average, and was usually too wide."}, "notes": ["Excitations within a partly filled d shell can absorb light far below this gap.", "Coordinates of k are in the reciprocal axes of the conventional cell.", "The remaining notes are on the crystal's structure and ground state.", "r²SCAN+U can choose the wrong magnetic order, or give one to a crystal that really has none."], "values": {"band_gap_eV": 3.25, "gap_type": "direct", "valence_top_at": "zone-boundary point k = (0, 0, 0.5)", "conduction_bottom_at": "zone-boundary point k = (0, 0, 0.5)", "least_direct_gap_eV": 3.25, "sizes_of_the_largest_moments_within_atomic_spheres_μB": {"Co": 3.04, "O": 0.46}}, "structure": {"cell": {"a": 5.716, "b": 5.846, "c": 9.289, "alpha": 84.14, "beta": 74.86, "gamma": 87.01}, "sites": [["Cs", "2i", 0.0117, 0.149, 0.2865], ["Cs", "2i", 0.2815, 0.7232, 0.0216], ["Li", "2i", 0.1985, 0.5878, 0.4216], ["Li", "2i", 0.4211, 0.1856, 0.4458], ["Co", "2i", 0.3631, 0.318, 0.7088], ["O", "2i", 0.1372, 0.3572, 0.5997], ["O", "2i", 0.2401, 0.202, 0.8947], ["O", "2i", 0.3978, 0.8629, 0.4026], ["O", "2i", 0.476, 0.4266, 0.2874]], "relaxed_in": "r²SCAN+U (U = 2.3 eV on Co)", "starting_structure": "a calculated one from the Open Quantum Materials Database"}, "ground_state": {"method": "r²SCAN+U", "program": "dft", "energy_above_hull_meV_per_atom": 3, "band_gap_eV": 1.95, "magnetic_order": "antiferromagnetic", "kind_of_order_is_decided_in_this_method": false}, "notes_on_the_results": {"notes": ["The valence bands are as high at Γ, to within 0.01 eV.", "The conduction bands are as low at a point near k = (0.19, −0.05, 0.54), to within 0.01 eV."]}, "run_times": {"this_property": ["HSE06 single point with band energies (18 atoms, 24 k-points, bands at 5 k-points, spin-polarised): 43 s on 16 vCPUs (Intel Xeon)."]}}